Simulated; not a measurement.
{"formula": "Nb4MoGe3", "space_group": "I4/mcm", "property": "electric field gradients and quadrupole couplings", "method": {"name": "r²SCAN", "program": "dft", "known_error": "In our tests on 74 crystals, 83 quadrupole couplings of various elements lay typically 10% from the measured ones, and within 25% four times in five, though small ones can be far off."}, "notes": ["The gradients are for atoms at rest. Vzz is the tensor's principal value of largest size. A coupling is the size of eQVzz/h, for the isotope's tabulated quadrupole moment Q (Stone, IAEA, INDC(NDS)-0833, 2021). A site's number counts its element's sites in the structure's order."], "caution": "Some of these results are doubtful; see the notes after them.", "structure": {"cell": {"a": 10.117, "c": 5.094}, "sites": [["Nb", "16k", 0.0774, 0.2239, 0], ["Mo", "4b", 0, 0.5, 0.25], ["Ge", "4a", 0, 0, 0.25], ["Ge", "8h", 0.1633, 0.6633, 0]], "relaxed_in": "r²SCAN", "starting_structure": "a calculated one from the Alexandria database"}, "values": {"sites": {"Nb": {"Vzz_1e21_V_per_m2": -1.65, "asymmetry": 0.13, "Vzz_axis": "at right angles to c (towards a neighbouring Nb)", "isotope": "93Nb", "quadrupole_coupling_size_MHz": 12.8, "highest_NQR_line_MHz": 2.13}, "Mo": {"Vzz_1e21_V_per_m2": -5.4, "asymmetry": 0.0, "isotope": "95Mo", "quadrupole_coupling_size_MHz": 2.87, "highest_NQR_line_MHz": 0.862}, "Ge1": {"Vzz_1e21_V_per_m2": 11.4, "asymmetry": 0.0, "isotope": "73Ge", "quadrupole_coupling_size_MHz": 54.1, "highest_NQR_line_MHz": 9.02}, "Ge2": {"Vzz_1e21_V_per_m2": 7.76, "asymmetry": 0.21, "isotope": "73Ge", "quadrupole_coupling_size_MHz": 36.8, "highest_NQR_line_MHz": 6.11}}}, "ground_state": {"method": "r²SCAN", "program": "dft", "energy_above_hull_meV_per_atom": 0, "magnetic_order": "none"}, "notes_on_the_results": {"notes": ["Among the atoms of Nb, Vzz lies along 4 different directions.", "By Löwdin's projections, Nb's d orbitals hold 4.37 electrons, and dxy + dx²−y² − (dxz + dyz)/2 − dz² is −0.08, with z along the axis of Vzz. These counts move charge from anions to cations, so they compare only between sites with like neighbours, and to about 0.03 electron. A positive imbalance makes Vzz more positive, but uneven p orbitals, which aren't counted, often outweigh it.", "At Mo, Ge1 and Ge2, a coarser mesh of k-points may change the gradient by up to a quarter, or by 0.04 × 10²¹ V/m² where it is small."]}, "run_times": {"this_property": ["r²SCAN single point with electric field gradients (16 atoms, 1,029 k-points): 16 s on 16 vCPUs (AMD EPYC).", "r²SCAN single point with electric field gradients (16 atoms, 360 k-points): 27 s on 4 vCPUs (AMD EPYC).", "r²SCAN single point (16 atoms, 360 k-points): 46 s on 4 vCPUs (AMD EPYC).", "Together these used 9.1 vCPU-minutes."]}}